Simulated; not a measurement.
{"material": "amorphous Ga₂O₃", "defect": "Gd in place of Ga", "method": "These results are calculated by density functional theory, in the hybrid HSE06 unless a key names another functional. The film is modelled by 6 periodic cells, with no surface, which were chosen from 8 for a low energy and a wide gap. First the learned potential PET-MAD-S 1.6 quenched them from the melt at about 50 K/ps, with springs to keep hot anions from pairing. r²SCAN then aged each by keeping whichever of over 100 local disturbances lowered it, and r²SCAN+rVV10 relaxed it to zero stress. Plain r²SCAN then relaxed its atoms once more. Each site is a random Ga atom of a cell. The film only relaxes about the defect, and isn't melted or annealed with it, so an impurity that was there during growth may be bonded otherwise. Our plane-wave PAW DFT code relaxed each charge at fixed volume and spin, first in r²SCAN (500 eV) from distorted starts and from the neighbouring charges' structures, and then in HSE06 (450 eV) from the best of those, at the k-point (¼, ¼, ¼), with Γ too for the band edges. Spin–orbit coupling and zero-point motion are left out. Charged cells have Kumagai and Oba's correction, and vertical levels that of Gake et al., both in our own code, with the film's dielectric constants from perturbation theory in r²SCAN, at Γ in one to three of its cells.", "known_error": "In our tests, mostly on vacancies, H and main-group guests in oxides and nitrides, a site's thermodynamic level in HSE06 moved by 0.05 eV in VASP at the same structures (root mean square), by 0.2 in a cell four times as large, and by 0.2 with 60% more starts, which moved a mean of six sites by 0.1. Most hardly moved, and a few by 1 eV or more. Those starts moved HSE06's vertical levels by 0.4 eV, and formation energies in both HSE06 and r²SCAN by 0.2, apart from two sites in Si₃N₄. Where we compared them, HSE06's gaps of such cells lay from about 1.5 eV under measured ones (SiO₂ and AlN) to about 1 over (Nb₂O₅), so whether a level near an edge is in a real film's gap isn't settled.", "check_against_measurements": "In HSE06, eleven vertical levels in amorphous oxides were 0.9 eV from measured absorption, photoemission and detrapping energies (root mean square), which misses our bar of 0.6, though an absorption also has the attraction that these leave out. The error in a change was 1.2 eV, against 2.1 for predicting none. HSE06's thermodynamic levels in two silicate glasses failed against redox potentials in melts: under 80% of pairs were in order, and changes were worse than predicting none. A melt compensates each charge and these cells don't, and the errors follow the defect's charge, by about 1 eV for each unit.", "warnings": ["Where a relaxed state has an unpaired hole on the film's anions, its spin was only tried parallel to the 4f shell's."], "definitions": "A level is the Fermi level at which two relaxed charges are equal in energy, whatever barrier lies between them. A vertical level keeps the atoms of its first charge, and has no attraction between electron and hole. Each method's edges are its own highest filled and lowest empty levels of the same cell with nothing added. They can be tail states, and they and the film's own traps can lie on the miscoordinated atoms that a fast quench leaves. U is the level at which a charge gains an electron less that at which it loses one. It is given only at sites where every carrier is on or beside the defect, and the spin on the Gd changes in both steps with no bond between anions made or broken, so its mean needn't be the difference of the mean levels. A carrier counts as spread if under about half of it lies in a sphere of 15 atoms' volume. So small a cell can't hold a shallow, hydrogen-like state. A state with no unpaired electron is spin-restricted. Each method has its own state of each charge, which is the lowest that it found, except that one with a spread carrier has to be 0.7 eV lower to count, and one with a carrier trapped elsewhere 0.5 eV. Charges that weren't tried can be lower, as the film itself can trap further carriers. A bond is any contact within 0.45 Å of the covalent radii's sum that no third atom bridges at over 80°. Formation energies have the Fermi level at the method's own valence edge, and exchange atoms with hcp Gd and α-Ga. They leave out what the glass itself gained, where undoing the defect shows a gain. If the Gd held all the change, its formal valence would be the charge plus 3. An atom's spin or share is that in its Voronoi cell.", "charges_tried": ["+1", "0", "−1"], "site": "3 of 6", "place_angstrom": [8.11, 8.37, 2.28], "bonds_of_the_Ga_that_was_there_in_r2scan": "O at 1.87, O at 1.87, O at 1.89, O at 1.92, O at 2.17 Å", "the_host_cells_atoms_by_number_of_bonds_in_r2scan": {"Ga": {"4": 22, "5": 18, "6": 2}, "O": {"2": 3, "3": 56, "4": 4}}, "structure_before_relaxing_made_from_the_r2scan_host": {"lattice_angstrom": [[10.806, -0.07, -0.035], [-0.07, 10.583, -0.112], [-0.035, -0.112, 10.745]], "positions_angstrom": {"Ga1": [9.25, 9.66, 7.67], "Ga2": [9.23, 6.94, 7.1], "Ga3": [9.33, 4.71, 9.43], "Ga4": [7.07, 9.95, 10.01], "Ga5": [5.19, 6.93, 9.35], "Ga6": [2.98, 9.05, 2.95], "Ga7": [3.52, 6.32, 3.69], "Ga8": [4.7, 2.98, 5.58], "Ga9": [5.3, 7.41, 1.64], "Ga10": [4.58, 8.32, 5.96], "Ga11": [6.98, 2.64, 0.25], "Ga12": [6.96, 1.22, 7.16], "Ga13": [1.47, 4.55, 2.58], "Ga14": [0.19, 9.32, 2.29], "Ga15": [6.44, 6.15, 4.71], "Ga16": [2.56, 6.43, 0.53], "Ga17": [10.35, 1.29, 6.19], "Ga18": [8.07, 5.56, 0.99], "Ga19": [10.37, 1.89, 3.12], "Ga20": [6.03, 4.12, 8.46], "Ga21": [1.74, 10.31, -0.12], "Ga22": [2.32, 7.9, 8.3], "Ga23": [1.24, 3.4, 8.19], "Ga24": [3.61, 5.46, 6.91], "Ga25": [7.68, 8.98, 5.11], "Ga26": [8.5, 3.92, 6.48], "Ga27": [1.06, 5.81, 5.72], "Ga28": [9.66, 6.29, 3.71], "Ga29": [7.96, 0.65, 2.39], "Ga30": [4.7, 3.48, 2.39], "Ga31": [4.65, 10.1, 8.8], "Ga32": [5.39, 0.29, 4.36], "Ga33": [7.47, 3.68, 3.42], "Ga34": [2.36, 1.11, 4.75], "Ga35": [1.15, 9.05, 5.66], "Ga36": [2.24, 0.47, 7.78], "Ga37": [9.81, 0.41, 0.25], "Ga38": [1.0, 3.13, 0.18], "Ga39": [4.85, 0.37, 1.41], "Ga40": [10.54, 7.56, 10.1], "Ga41": [3.93, 2.06, 10.05], "O42": [7.3, 3.02, 7.6], "O43": [4.03, 2.16, 1.29], "O44": [7.8, 7.31, 4.15], "O45": [8.97, 5.25, 7.72], "O46": [2.43, 10.4, 5.97], "O47": [5.88, 9.41, 5.22], "O48": [7.6, 4.71, 5.08], "O49": [1.52, 7.55, 6.65], "O50": [6.42, -0.01, 8.35], "O51": [4.71, 4.01, 7.12], "O52": [0.65, 1.14, 10.65], "O53": [0.64, 2.98, 2.08], "O54": [6.47, 5.82, 8.82], "O55": [2.88, 5.59, 5.24], "O56": [3.67, 0.01, 10.57], "O57": [6.49, 3.72, 1.75], "O58": [2.41, 3.07, 9.69], "O59": [0.94, 1.73, 7.51], "O60": [1.57, 7.26, 9.98], "O61": [0.52, 1.32, 4.57], "O62": [8.13, 8.39, 6.76], "O63": [10.63, 9.95, 6.46], "O64": [3.3, 4.61, 2.74], "O65": [6.13, 0.89, 2.8], "O66": [9.85, 7.72, 2.46], "O67": [3.65, 0.28, 3.68], "O68": [5.66, 8.67, 9.78], "O69": [8.1, 9.8, 3.56], "O70": [9.49, 6.14, 10.61], "O71": [8.54, 1.73, 0.84], "O72": [4.73, 9.13, 1.98], "O73": [5.32, 6.62, 6.1], "O74": [4.41, 6.54, 0.26], "O75": [7.93, 4.1, 10.45], "O76": [6.15, 0.88, 0.12], "O77": [3.61, 6.48, 8.43], "O78": [10.01, 7.96, 8.4], "O79": [10.68, 3.52, 9.43], "O80": [7.88, 9.71, 0.99], "O81": [1.64, 4.89, 7.27], "O82": [8.57, 0.55, 6.6], "O83": [5.33, 6.34, 3.2], "O84": [2.98, 2.71, 5.21], "O85": [10.66, 9.24, 0.26], "O86": [1.43, 5.0, 0.78], "O87": [1.9, 9.82, 1.63], "O88": [10.09, 0.29, 2.22], "O89": [3.86, 1.15, 8.33], "O90": [1.13, 9.03, 3.87], "O91": [0.55, 5.44, 3.86], "O92": [7.11, 7.12, 1.27], "O93": [5.56, 3.56, 4.05], "O94": [5.72, 1.45, 5.79], "O95": [3.53, 8.1, 4.49], "O96": [8.68, 5.05, 2.66], "O97": [2.68, 7.2, 2.23], "O98": [8.57, 2.17, 3.53], "O99": [9.99, 3.09, 6.06], "O100": [3.92, 8.87, 7.59], "O101": [8.78, 10.36, 9.31], "O102": [1.69, 9.66, 8.81], "O103": [5.48, 3.07, 9.85], "O104": [10.1, 6.5, 5.55], "Gd105": [8.11, 8.37, 2.28]}}, "gap_in_hse06_ev": 3.79, "gap_in_r2scan_ev": 2.62, "levels": [{"charges": "+1/0", "above_valence_edge_in_hse06_ev": 0.53, "below_conduction_edge_in_hse06_ev": 3.26, "above_valence_edge_in_r2scan_ev": -0.21, "notes_on_hse06": ["Here the spin changes on the atoms beside the Gd, and hardly on the Gd itself."]}, {"charges": "0/−1", "above_valence_edge_in_hse06_ev": null, "below_conduction_edge_in_hse06_ev": null, "notes_on_hse06": ["Here there is no value, as a carrier is spread over the cell at charge −1."]}], "vertical_levels": [{"from_charge": "+1", "to_charge": "0", "above_valence_edge_in_hse06_ev": 2.4, "below_conduction_edge_in_hse06_ev": 1.39}], "states_in_hse06": [{"charge": "+1", "unpaired_electrons": 8, "carriers": "on or beside the defect", "lowest_of_the_charges_tried_at_fermi_levels": "below 0.53 eV", "formation_energy_in_r2scan_ev": -2.79, "correction_included_in_hse06_ev": 0.32, "bonds_of_the_added_Gd": "O at 2.11, O at 2.20, O at 2.31, O at 2.39, O at 2.43, O at 2.43, O at 2.73, O at 3.07 Å", "atoms_with_most_spin": [{"atom": "Gd105", "spin": 6.97}, {"atom": "O66", "spin": 0.87, "from_the_added_atom_angstrom": 2.3, "bonds": "Ga at 1.96, Gd at 2.31 Å"}, {"atom": "O69", "spin": 0.12, "from_the_added_atom_angstrom": 2.4, "bonds": "Ga at 1.79, Ga at 1.93, Gd at 2.43 Å"}], "other_minima": [{"uncorrected_energy_over_this_in_hse06_ev": -0.26, "unpaired_electrons": 8, "carriers": "some trapped elsewhere in the film"}, {"uncorrected_energy_over_this_in_hse06_ev": 0.09, "unpaired_electrons": 8, "carriers": "some trapped elsewhere in the film"}], "unpaired_electrons_tried_in_either_method": [8], "starts": {"HSE06": 5, "r²SCAN": 14}, "largest_force_ev_per_angstrom": 0.032, "relaxed_positions_of_atoms_that_moved_over_0.15_angstrom": {"Ga2": [9.17, 6.97, 7.25], "Ga3": [9.26, 4.85, 9.76], "Ga11": [6.96, 2.46, 0.29], "Ga13": [1.28, 4.64, 2.56], "Ga14": [0.31, 9.46, 2.36], "Ga15": [6.26, 5.84, 4.62], "Ga16": [2.41, 6.5, 0.54], "Ga17": [10.49, 1.35, 6.22], "Ga18": [7.26, 5.01, 1.21], "Ga20": [5.89, 4.04, 8.51], "Ga21": [1.88, 10.44, -0.2], "Ga23": [0.75, 3.51, 8.01], "Ga25": [7.71, 8.67, 4.92], "Ga26": [8.55, 3.98, 6.77], "Ga28": [9.29, 5.75, 4.16], "Ga29": [8.07, 0.4, 2.45], "Ga30": [4.31, 3.29, 2.8], "Ga33": [7.5, 3.45, 3.51], "Ga34": [2.38, 1.02, 4.51], "Ga35": [1.33, 9.2, 5.64], "Ga36": [2.37, 0.61, 7.79], "O43": [4.06, 2.08, 1.46], "O44": [7.73, 6.96, 4.15], "O45": [8.88, 5.33, 8.0], "O46": [2.56, 10.62, 5.95], "O47": [5.95, 9.26, 5.12], "O48": [7.96, 4.58, 5.12], "O51": [4.54, 3.9, 7.15], "O54": [6.31, 5.74, 8.78], "O57": [6.4, 3.48, 1.88], "O61": [0.63, 1.72, 4.62], "O64": [3.13, 4.68, 2.7], "O65": [6.27, 0.76, 2.85], "O66": [10.33, 7.79, 3.15], "O67": [3.79, 0.18, 3.57], "O69": [8.39, 9.48, 3.48], "O70": [9.49, 6.37, 10.73], "O73": [5.26, 6.47, 6.02], "O74": [4.21, 6.58, 0.21], "O75": [7.86, 3.98, 10.52], "O79": [10.57, 3.59, 9.54], "O80": [7.72, 9.63, 0.92], "O82": [8.73, 0.73, 6.7], "O83": [5.19, 6.39, 3.16], "O84": [3.48, 2.56, 4.46], "O85": [10.3, 9.04, 0.54], "O86": [1.24, 5.13, 0.79], "O87": [1.91, 9.69, 1.45], "O90": [1.37, 9.71, 3.88], "O91": [0.31, 5.25, 3.98], "O92": [6.79, 6.72, 0.96], "O93": [5.69, 3.93, 4.24], "O96": [8.49, 4.91, 2.63], "O97": [2.49, 7.24, 2.29], "O98": [8.62, 2.03, 3.65], "O99": [10.15, 3.21, 6.6], "O104": [10.03, 6.37, 5.77], "Gd105": [8.53, 7.83, 1.69]}}, {"charge": "0", "unpaired_electrons": 7, "carriers": "on or beside the defect", "lowest_of_the_charges_tried_at_fermi_levels": "above 0.53 eV", "formation_energy_in_r2scan_ev": -2.99, "bonds_of_the_added_Gd": "O at 2.12, O at 2.20, O at 2.20, O at 2.41, O at 2.47, O at 2.53, O at 2.69 Å", "atoms_with_most_spin": [{"atom": "Gd105", "spin": 6.98}], "other_minima": [{"uncorrected_energy_over_this_in_hse06_ev": 0.07, "unpaired_electrons": 7}, {"uncorrected_energy_over_this_in_hse06_ev": 0.18, "unpaired_electrons": 7}], "unpaired_electrons_tried_in_either_method": [7], "starts": {"HSE06": 3, "r²SCAN": 14}, "largest_force_ev_per_angstrom": 0.01, "relaxed_positions_of_atoms_that_moved_over_0.15_angstrom": {"Ga1": [9.31, 9.74, 7.55], "Ga3": [9.25, 4.87, 9.69], "Ga9": [5.15, 7.34, 1.6], "Ga15": [6.37, 5.89, 4.67], "Ga18": [7.38, 5.09, 1.2], "Ga21": [1.84, 10.43, -0.17], "Ga23": [0.72, 3.5, 7.97], "Ga25": [7.66, 8.75, 4.91], "Ga26": [8.53, 4.01, 6.71], "Ga28": [9.59, 6.16, 3.85], "Ga30": [4.36, 3.28, 2.82], "Ga33": [7.56, 3.57, 3.53], "Ga34": [2.38, 1.01, 4.53], "Ga35": [1.32, 9.17, 5.64], "Ga36": [2.34, 0.6, 7.8], "O43": [4.07, 2.11, 1.45], "O44": [7.78, 7.05, 4.15], "O45": [8.92, 5.36, 7.92], "O46": [2.53, 10.6, 5.96], "O48": [7.77, 4.61, 5.17], "O51": [4.58, 3.91, 7.14], "O54": [6.33, 5.77, 8.75], "O57": [6.5, 3.57, 1.87], "O61": [0.62, 1.68, 4.6], "O62": [8.2, 8.46, 6.64], "O66": [10.28, 7.62, 2.87], "O67": [3.75, 0.17, 3.57], "O69": [8.16, 9.63, 3.45], "O70": [9.41, 6.38, 10.68], "O74": [4.23, 6.59, 0.18], "O79": [10.56, 3.61, 9.51], "O80": [7.8, 9.8, 0.83], "O82": [8.71, 0.72, 6.64], "O84": [3.44, 2.56, 4.47], "O85": [10.3, 9.06, 0.48], "O86": [1.26, 5.12, 0.78], "O87": [1.88, 9.63, 1.45], "O90": [1.33, 9.61, 3.88], "O91": [0.43, 5.21, 3.97], "O92": [6.77, 6.76, 0.95], "O93": [5.64, 3.88, 4.17], "O98": [8.64, 2.1, 3.64], "O99": [10.12, 3.21, 6.55], "O104": [10.08, 6.39, 5.66], "Gd105": [8.44, 7.98, 1.71]}}, {"charge": "−1", "unpaired_electrons": 8, "carriers": "some spread over the cell", "bonds_of_the_added_Gd": "O at 2.12, O at 2.19, O at 2.20, O at 2.41, O at 2.47, O at 2.52, O at 2.68 Å", "atoms_with_most_spin": [{"atom": "Gd105", "spin": 6.98}], "other_minima": [{"uncorrected_energy_over_this_in_hse06_ev": 0.07, "unpaired_electrons": 8}, {"uncorrected_energy_over_this_in_hse06_ev": 0.35, "unpaired_electrons": 8}], "unpaired_electrons_tried_in_either_method": [8], "starts": {"HSE06": 4, "r²SCAN": 16}, "largest_force_ev_per_angstrom": 0.029, "relaxed_positions_of_atoms_that_moved_over_0.15_angstrom": {"Ga1": [9.31, 9.74, 7.55], "Ga3": [9.24, 4.87, 9.69], "Ga9": [5.15, 7.34, 1.59], "Ga15": [6.36, 5.88, 4.67], "Ga16": [2.42, 6.48, 0.52], "Ga18": [7.37, 5.08, 1.2], "Ga21": [1.83, 10.43, -0.18], "Ga23": [0.75, 3.5, 8.0], "Ga25": [7.66, 8.74, 4.9], "Ga26": [8.54, 4.0, 6.71], "Ga28": [9.59, 6.15, 3.85], "Ga30": [4.38, 3.29, 2.79], "Ga33": [7.57, 3.57, 3.54], "Ga34": [2.38, 1.02, 4.52], "Ga35": [1.32, 9.16, 5.63], "Ga36": [2.34, 0.59, 7.78], "O44": [7.78, 7.05, 4.13], "O45": [8.93, 5.36, 7.92], "O46": [2.54, 10.6, 5.95], "O48": [7.8, 4.61, 5.17], "O51": [4.58, 3.9, 7.15], "O57": [6.48, 3.56, 1.87], "O61": [0.62, 1.68, 4.61], "O62": [8.2, 8.46, 6.63], "O63": [10.71, 10.02, 6.35], "O66": [10.28, 7.6, 2.85], "O67": [3.75, 0.17, 3.56], "O69": [8.17, 9.62, 3.45], "O70": [9.41, 6.37, 10.68], "O74": [4.23, 6.58, 0.19], "O79": [10.55, 3.6, 9.51], "O80": [7.8, 9.79, 0.83], "O82": [8.72, 0.72, 6.64], "O84": [3.46, 2.56, 4.45], "O85": [10.29, 9.05, 0.47], "O86": [1.26, 5.11, 0.78], "O87": [1.87, 9.62, 1.44], "O90": [1.32, 9.6, 3.87], "O91": [0.43, 5.19, 3.98], "O92": [6.77, 6.76, 0.95], "O93": [5.65, 3.9, 4.18], "O98": [8.64, 2.08, 3.64], "O99": [10.14, 3.21, 6.57], "Gd105": [8.44, 7.97, 1.71]}}]}